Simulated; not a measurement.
{"formula": "Ba3TeO6", "space_group": "P2_1/c", "property": "infrared spectrum", "method": {"name": "r²SCAN, from the harmonic vibrations at Γ and the Born charges", "program": "dft", "known_error": "In our tests of r²SCAN on 200 measured infrared and Raman lines of 41 crystals, half of the frequencies were within 1.6% and nine in ten within 7%, soft ones worst, but no intensity was compared with a measurement."}, "notes": ["By symmetry, the optical modes are 12Ag + 12Bg, seen in Raman spectra alone; and 17Au + 16Bu, seen in infrared spectra alone.", "Only a few kinds of bond are examined in naming a mode's motion, so it may also stretch others.", "The lines are at their harmonic, transverse frequencies. Stability away from Γ wasn't calculated. Intensities are areas, averaged over directions and for a mole of the formula as it's written. A relative one has the largest as 100, and is null where symmetry forbids the line. Brackets give the direction of the field that is absorbed. Only the main shares of the kinetic energy are given.", "The values leave out spin–orbit coupling.", "The remaining notes are on the crystal's structure and ground state.", "The gap in r²SCAN is typically 20 to 30% too narrow, by our tests."], "caution": "Some of these results are doubtful; see the notes after them.", "structure": {"cell": {"a": 6.24, "b": 6.228, "c": 10.688, "beta": 124.61}, "sites": [["Ba", "2a", 0, 0, 0], ["Ba", "4e", 0.261, 0.0271, 0.7519], ["Te", "2d", 0.5, 0, 0.5], ["O", "4e", 0.2069, 0.0246, 0.2887], ["O", "4e", 0.3008, 0.69, 0.0411], ["O", "4e", 0.3692, 0.2454, 0.5502]], "relaxed_in": "r²SCAN", "starting_structure": "a calculated one from the Alexandria database"}, "values": {"infrared_active_lines": 33, "strongest_line_cm-1": 376, "its_intensity_km_per_mol": 834, "total_intensity_km_per_mol": 6956, "highest_polar_longitudinal_frequency_cm-1": 682, "lines": [{"frequency_cm-1": 58, "symmetry": "Ag", "relative_intensity": null, "raman_active": true, "kinetic_energy": "Ba 70%, O 30%"}, {"frequency_cm-1": 60, "symmetry": "Au (∥ b)", "relative_intensity": 0, "raman_active": false, "kinetic_energy": "Ba 77%"}, {"frequency_cm-1": 66, "symmetry": "Bu (⊥ b)", "relative_intensity": 0, "raman_active": false, "kinetic_energy": "Ba 86%"}, {"frequency_cm-1": 70, "symmetry": "Bg", "relative_intensity": null, "raman_active": true, "kinetic_energy": "Ba 65%, O 35%"}, {"frequency_cm-1": 76, "symmetry": "Au (∥ b)", "relative_intensity": 1, "raman_active": false, "kinetic_energy": "Ba 95%"}, {"frequency_cm-1": 87, "symmetry": "Ag", "relative_intensity": null, "raman_active": true, "kinetic_energy": "Ba 72%, O 28%"}, {"frequency_cm-1": 90, "symmetry": "Bg", "relative_intensity": null, "raman_active": true, "kinetic_energy": "Ba 67%, O 33%"}, {"frequency_cm-1": 91, "symmetry": "Ag", "relative_intensity": null, "raman_active": true, "kinetic_energy": "Ba 72%, O 28%"}, {"frequency_cm-1": 92, "symmetry": "Bu (⊥ b)", "relative_intensity": 4, "raman_active": false, "kinetic_energy": "Ba 45%, Te 34%, O 21%"}, {"frequency_cm-1": 92, "symmetry": "Au (∥ b)", "relative_intensity": 3, "raman_active": false, "kinetic_energy": "Ba 59%, Te 26%, O 15%"}, {"frequency_cm-1": 97, "symmetry": "Bg", "relative_intensity": null, "raman_active": true, "kinetic_energy": "O 55%, Ba 45%"}, {"frequency_cm-1": 102, "symmetry": "Au (∥ b)", "relative_intensity": 6, "raman_active": false, "kinetic_energy": "Ba 81%"}, {"frequency_cm-1": 106, "symmetry": "Bu (⊥ b)", "relative_intensity": 15, "raman_active": false, "kinetic_energy": "Ba 80%"}, {"frequency_cm-1": 106, "symmetry": "Bg", "relative_intensity": null, "raman_active": true, "kinetic_energy": "Ba 91%"}, {"frequency_cm-1": 113, "symmetry": "Au (∥ b)", "relative_intensity": 12, "raman_active": false, "kinetic_energy": "Ba 73%, Te 17%"}, {"frequency_cm-1": 114, "symmetry": "Bu (⊥ b)", "relative_intensity": 16, "raman_active": false, "kinetic_energy": "Ba 79%"}, {"frequency_cm-1": 117, "symmetry": "Ag", "relative_intensity": null, "raman_active": true, "kinetic_energy": "O 60%, Ba 40%", "motion": "turns TeO₆ groups"}, {"frequency_cm-1": 119, "symmetry": "Bg", "relative_intensity": null, "raman_active": true, "kinetic_energy": "O 97%", "motion": "turns TeO₆ groups"}, {"frequency_cm-1": 130, "symmetry": "Ag", "relative_intensity": null, "raman_active": true, "kinetic_energy": "O 57%, Ba 43%", "motion": "turns TeO₆ groups"}, {"frequency_cm-1": 139, "symmetry": "Bu (⊥ b)", "relative_intensity": 45, "raman_active": false, "kinetic_energy": "Ba 49%, O 28%, Te 24%"}, {"frequency_cm-1": 140, "symmetry": "Au (∥ b)", "relative_intensity": 38, "raman_active": false, "kinetic_energy": "Ba 51%, O 27%, Te 22%"}, {"frequency_cm-1": 144, "symmetry": "Bu (⊥ b)", "relative_intensity": 29, "raman_active": false, "kinetic_energy": "Ba 68%, O 20%"}, {"frequency_cm-1": 157, "symmetry": "Au (∥ b)", "relative_intensity": 4, "raman_active": false, "kinetic_energy": "Te 44%, Ba 29%, O 27%", "motion": "shifts TeO₆ groups"}, {"frequency_cm-1": 159, "symmetry": "Bu (⊥ b)", "relative_intensity": 19, "raman_active": false, "kinetic_energy": "Ba 56%, O 25%, Te 19%"}, {"frequency_cm-1": 165, "symmetry": "Au (∥ b)", "relative_intensity": 1, "raman_active": false, "kinetic_energy": "Ba 62%, O 23%, Te 15%"}, {"frequency_cm-1": 176, "symmetry": "Bg", "relative_intensity": null, "raman_active": true, "kinetic_energy": "O 73%, Ba 27%", "motion": "turns TeO₆ groups"}, {"frequency_cm-1": 186, "symmetry": "Ag", "relative_intensity": null, "raman_active": true, "kinetic_energy": "O 97%", "motion": "turns TeO₆ groups"}, {"frequency_cm-1": 250, "symmetry": "Au (∥ b)", "relative_intensity": 0, "raman_active": false, "kinetic_energy": "O 97%", "motion": "bends TeO₆ groups"}, {"frequency_cm-1": 254, "symmetry": "Au (∥ b)", "relative_intensity": 0, "raman_active": false, "kinetic_energy": "O 97%", "motion": "bends TeO₆ groups"}, {"frequency_cm-1": 261, "symmetry": "Bu (⊥ b)", "relative_intensity": 0, "raman_active": false, "kinetic_energy": "O 99%", "motion": "bends TeO₆ groups"}, {"frequency_cm-1": 270, "symmetry": "Bu (⊥ b)", "relative_intensity": 0, "raman_active": false, "kinetic_energy": "O 97%", "motion": "bends TeO₆ groups"}, {"frequency_cm-1": 278, "symmetry": "Au (∥ b)", "relative_intensity": 0, "raman_active": false, "kinetic_energy": "O 97%", "motion": "bends TeO₆ groups"}, {"frequency_cm-1": 297, "symmetry": "Bu (⊥ b)", "relative_intensity": 0, "raman_active": false, "kinetic_energy": "O 94%", "motion": "bends TeO₆ groups"}, {"frequency_cm-1": 364, "symmetry": "Au (∥ b)", "relative_intensity": 96, "raman_active": false, "kinetic_energy": "O 58%, Te 41%", "motion": "bends TeO₆ groups"}, {"frequency_cm-1": 368, "symmetry": "Bu (⊥ b)", "relative_intensity": 99, "raman_active": false, "kinetic_energy": "O 60%, Te 39%", "motion": "bends TeO₆ groups"}, {"frequency_cm-1": 370, "symmetry": "Ag", "relative_intensity": null, "raman_active": true, "kinetic_energy": "O 100%", "motion": "bends TeO₆ groups"}, {"frequency_cm-1": 376, "symmetry": "Bu (⊥ b)", "relative_intensity": 100, "raman_active": false, "kinetic_energy": "O 62%, Te 37%", "motion": "bends TeO₆ groups"}, {"frequency_cm-1": 382, "symmetry": "Bu (⊥ b)", "relative_intensity": 10, "raman_active": false, "kinetic_energy": "O 64%, Te 34%", "motion": "bends TeO₆ groups"}, {"frequency_cm-1": 385, "symmetry": "Bg", "relative_intensity": null, "raman_active": true, "kinetic_energy": "O 100%", "motion": "bends TeO₆ groups"}, {"frequency_cm-1": 388, "symmetry": "Au (∥ b)", "relative_intensity": 3, "raman_active": false, "kinetic_energy": "O 64%, Te 33%", "motion": "bends TeO₆ groups"}, {"frequency_cm-1": 389, "symmetry": "Bg", "relative_intensity": null, "raman_active": true, "kinetic_energy": "O 100%", "motion": "bends TeO₆ groups"}, {"frequency_cm-1": 392, "symmetry": "Ag", "relative_intensity": null, "raman_active": true, "kinetic_energy": "O 100%", "motion": "bends TeO₆ groups"}, {"frequency_cm-1": 395, "symmetry": "Ag", "relative_intensity": null, "raman_active": true, "kinetic_energy": "O 100%", "motion": "bends TeO₆ groups"}, {"frequency_cm-1": 428, "symmetry": "Bg", "relative_intensity": null, "raman_active": true, "kinetic_energy": "O 100%", "motion": "bends TeO₆ groups"}, {"frequency_cm-1": 439, "symmetry": "Au (∥ b)", "relative_intensity": 0, "raman_active": false, "kinetic_energy": "O 80%, Te 19%", "motion": "bends TeO₆ groups"}, {"frequency_cm-1": 556, "symmetry": "Ag", "relative_intensity": null, "raman_active": true, "kinetic_energy": "O 100%", "motion": "stretches Te–O antisymmetrically"}, {"frequency_cm-1": 566, "symmetry": "Ag", "relative_intensity": null, "raman_active": true, "kinetic_energy": "O 100%", "motion": "stretches Te–O antisymmetrically"}, {"frequency_cm-1": 567, "symmetry": "Bg", "relative_intensity": null, "raman_active": true, "kinetic_energy": "O 100%", "motion": "stretches Te–O antisymmetrically"}, {"frequency_cm-1": 586, "symmetry": "Bu (⊥ b)", "relative_intensity": 64, "raman_active": false, "kinetic_energy": "O 91%", "motion": "stretches Te–O antisymmetrically"}, {"frequency_cm-1": 588, "symmetry": "Au (∥ b)", "relative_intensity": 74, "raman_active": false, "kinetic_energy": "O 91%", "motion": "stretches Te–O antisymmetrically"}, {"frequency_cm-1": 591, "symmetry": "Bu (⊥ b)", "relative_intensity": 75, "raman_active": false, "kinetic_energy": "O 91%", "motion": "stretches Te–O antisymmetrically"}, {"frequency_cm-1": 595, "symmetry": "Au (∥ b)", "relative_intensity": 32, "raman_active": false, "kinetic_energy": "O 89%", "motion": "stretches Te–O antisymmetrically"}, {"frequency_cm-1": 606, "symmetry": "Bu (⊥ b)", "relative_intensity": 76, "raman_active": false, "kinetic_energy": "O 91%", "motion": "stretches Te–O antisymmetrically"}, {"frequency_cm-1": 611, "symmetry": "Au (∥ b)", "relative_intensity": 8, "raman_active": false, "kinetic_energy": "O 89%", "motion": "stretches Te–O antisymmetrically"}, {"frequency_cm-1": 633, "symmetry": "Bg", "relative_intensity": null, "raman_active": true, "kinetic_energy": "O 100%", "motion": "stretches Te–O antisymmetrically"}, {"frequency_cm-1": 693, "symmetry": "Bg", "relative_intensity": null, "raman_active": true, "kinetic_energy": "O 100%", "motion": "stretches Te–O symmetrically"}, {"frequency_cm-1": 695, "symmetry": "Ag", "relative_intensity": null, "raman_active": true, "kinetic_energy": "O 100%", "motion": "stretches Te–O symmetrically"}]}, "ground_state": {"method": "r²SCAN", "program": "dft", "energy_above_hull_meV_per_atom": 16, "magnetic_order": "none"}, "notes_on_the_results": {"notes": ["The second strongest line, at 368 cm⁻¹, is 99% as strong as the strongest, so a small error could make them change places.", "The Born charges, as means over directions and each element's atoms, are 2.77 for Ba, 5.13 for Te and −2.24 for O. A line's dipole needn't follow from the mean Born charges, since their principal values run from −3.05 to −1.73 for O.", "The remaining notes are on the crystal's structure and ground state.", "The crystal lies 16 meV per atom above another structure of this formula, one built by analogy with a form of Sr₃TeO₆, in space group P-1."]}, "run_times": {"this_property": ["r²SCAN DFPT Γ-point phonons, permittivity and Born charges with their ground state (20 atoms, 36 k-points, further k-points of its own for the field's response): 53 s on 16 vCPUs (Intel Xeon)."]}}